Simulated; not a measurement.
{"material": "Mo(110) on Ta-ended TaN(10−12) (tungsten carbide structure)", "family": "metal films on conducting carbides and nitrides", "design": {"metal": "Mo(110)", "substrate": "theta-TaN(10-12):Ta"}, "interface": "Mo(110) on Ta-ended TaN(10−12) (tungsten carbide structure)", "metal_structure": "bcc", "model": "A clean film on a clean face, at 0 K. It is strained to a common cell with at least six of its atoms to a layer, and never to a smaller one or a multiple of that, even where the two lattices match, so it usually meets the face at many different sites. The work of adhesion is the work to part them, or twice the metal's surface energy if that is less. The contact angle follows from it by the Young–Dupré equation.", "method": "r²SCAN+rVV10 with PAW at 450 eV, in the DFT code. The learned potential PET-MAD searched for the face's reconstruction and the film's placing, and DFT relaxed the lowest that it found, with the ceramic's lower half held and the film's outer layers rigid. There is no dipole correction. Each material's crystal and surface energy, and an insulator's band edges, were calculated once beforehand, and aren't among this design's timed runs.", "check_against_measurements": {"summary": "The work of adhesion was compared with published wetting, mostly read at second hand (Samsonov 1980, Xiao 1996, Nicholas 1998, Frage 2002, and others). Nearly all is of liquid drops, whose works were divided by 0.78, the median ratio of the liquids' measured tensions to the calculated surface energies. Only six pairs on these crystals were scored, too few for a verdict. Changes between Ag, Cu, Co and Ni on TiN were 0.89 J/m² off, against 1.68 for predicting none. The one change of substrate was 2.7 J/m² off, against a single doubtful angle for Co on ZrN, so the least change is supported only for a change of metal. On TiN and TiC, Ag, Cu, Co and Sn came out 0.5 to 1.2 J/m² too high. Pairs that reacted in the laboratory or were disputed were left out, though some are allowed here, such as Co on TiC. The angle was not scored, and the height is unchecked. Those six are all on the rock salt structure. Two that were found later, Cu on Mo₂C and Ag on Ti₂SnC, were missed by 0.1 and 0.2 J/m². The second was calculated to wet fully, so its value is just twice silver's surface energy. The other structures are unchecked, as are films of Sb, Bi and compounds.", "properties": {"work of adhesion": {"bar": "missed, with an error in a change of 1.30 J/m² where at most 0.45 was allowed, on 4 independent changes where 8 were needed", "least_change_taken_as_resolved": "1.5 J/m²"}}}, "warnings": ["This face's ending names its highest atoms, or an ionic crystal's highest cation, which needn't make up its whole outer plane."], "work_of_adhesion_J_per_m2": 4.57, "work_to_part_J_per_m2": 4.57, "work_to_part_before_sides_relax_J_per_m2": 5.21, "work_to_part_by_PET_MAD_J_per_m2": 4.37, "given_back_as_sides_relax_J_per_m2": {"film": 0.22, "ceramic": 0.41}, "contact_angle_degrees": 69, "metal_surface_energy_J_per_m2": 3.37, "ceramic_surface_energy_mean_of_both_faces_J_per_m2": 3.75, "first_layer_above_highest_ceramic_atom_angstrom": 2.08, "first_layer_to_nearest_ceramic_atom": {"Mo–N": {"least_angstrom": 3.13, "mean_angstrom": 3.58, "film_atoms": 12, "film_atoms_near_the_least": 5, "near_means_within_angstrom": 0.35}, "Mo–Ta": {"least_angstrom": 2.59, "mean_angstrom": 2.84, "film_atoms": 12, "film_atoms_near_the_least": 9, "near_means_within_angstrom": 0.35}}, "in_the_top_angstrom_of_a_cell_of_the_bare_face": "1 Ta and 1 N", "area_angstrom2": 85.5, "film_principal_strains": [0.0234, -0.0039], "angle_as_laid_between_film_shortest_in_plane_bond_and_face_shortest_repeat_degrees": 44.9, "k_mesh": [3, 3, 1], "crystals": ["TaN is indexed in P-6m2, with a = 2.930 Å, c = 2.880 Å, as DFT relaxed it. It started from the Crystallography Open Database's entry 1538016, which PET-MAD relaxed first."], "structure_relaxed_by_PET_MAD": {"cell_angstrom": [[-7.844, -2.618, 0.0], [1.27, -10.473, 0.0], [0.0, 0.0, 27.973]], "elements": ["N", "N", "N", "N", "N", "Ta", "Ta", "Ta", "Ta", "Ta", "N", "N", "N", "N", "N", "Ta", "Ta", "Ta", "Ta", "Ta", "N", "N", "N", "N", "N", "Ta", "Ta", "Ta", "Ta", "Ta", "N", "N", "N", "N", "N", "Ta", "Ta", "Ta", "Ta", "Ta", "N", "N", "N", "N", "N", "Ta", "Ta", "Ta", "Ta", "Ta", "N", "N", "N", "N", "N", "Ta", "Ta", "Ta", "Ta", "Ta", "N", "N", "N", "N", "N", "Ta", "Ta", "Ta", "Ta", "Ta", "Mo", "Mo", "Mo", "Mo", "Mo", "Mo", "Mo", "Mo", "Mo", "Mo", "Mo", "Mo", "Mo", "Mo", "Mo", "Mo", "Mo", "Mo", "Mo", "Mo", "Mo", "Mo", "Mo", "Mo", "Mo", "Mo", "Mo", "Mo", "Mo", "Mo", "Mo", "Mo", "Mo", "Mo", "Mo", "Mo", "Mo", "Mo", "Mo", "Mo", "Mo", "Mo", "Mo", "Mo", "Mo", "Mo", "Mo", "Mo"], "positions_angstrom": [[-2.462, -3.681, 5.5], [-1.148, -1.063, 5.5], [-6.406, -11.536, 5.5], [-5.092, -8.918, 5.5], [-3.777, -6.3, 5.5], [-6.61, -9.795, 6.269], [-5.296, -7.176, 6.269], [-3.981, -4.558, 6.269], [-2.666, -1.94, 6.269], [-0.081, -9.795, 6.269], [-7.166, -6.237, 6.782], [-5.852, -3.619, 6.782], [-3.266, -11.474, 6.782], [-1.952, -8.855, 6.782], [-0.637, -6.237, 6.782], [-1.241, -4.294, 7.394], [0.074, -1.676, 7.394], [-5.185, -12.149, 7.394], [-3.871, -9.531, 7.394], [-2.556, -6.913, 7.394], [-5.872, -8.526, 8.01], [-4.557, -5.908, 8.01], [-3.243, -3.289, 8.01], [-1.928, -0.671, 8.01], [0.657, -8.526, 8.01], [0.033, -6.573, 8.775], [-6.497, -6.573, 8.775], [-5.182, -3.955, 8.775], [-3.867, -1.337, 8.775], [-1.282, -9.192, 8.775], [-0.591, -2.982, 9.154], [-7.12, -2.982, 9.154], [-4.535, -10.837, 9.154], [-3.22, -8.218, 9.154], [-1.906, -5.6, 9.154], [-5.177, -8.875, 10.037], [-3.86, -6.255, 10.037], [-2.545, -3.638, 10.037], [-1.233, -1.02, 10.037], [-6.494, -11.494, 10.038], [-7.089, -7.909, 10.448], [-5.772, -5.287, 10.458], [-4.461, -2.675, 10.472], [-1.882, -10.539, 10.471], [-0.567, -7.918, 10.452], [-1.207, -5.951, 11.196], [0.111, -3.32, 11.205], [-6.424, -3.323, 11.232], [-3.844, -11.193, 11.242], [-2.528, -8.584, 11.214], [-4.494, -7.57, 11.739], [-3.164, -4.966, 11.738], [-1.859, -2.35, 11.734], [0.71, -10.199, 11.725], [-5.821, -10.186, 11.724], [-6.477, -8.202, 12.675], [-5.141, -5.593, 12.677], [-3.819, -3.01, 12.679], [-1.25, -10.866, 12.686], [0.046, -8.216, 12.691], [-0.519, -4.642, 12.676], [-7.041, -4.646, 12.728], [-5.74, -2.044, 12.772], [-3.164, -9.913, 12.756], [-1.85, -7.284, 12.677], [-2.143, -5.507, 13.755], [-0.909, -2.852, 13.757], [-7.561, -2.791, 13.749], [-4.994, -10.637, 13.738], [-3.572, -8.072, 13.722], [-6.981, -14.491, 15.978], [-9.605, -15.339, 15.622], [-7.905, -17.496, 16.012], [-6.308, -19.733, 15.684], [-12.105, -16.174, 15.774], [-10.66, -18.425, 15.658], [-8.855, -20.516, 15.96], [-7.322, -22.746, 15.659], [-13.137, -19.31, 15.748], [-11.63, -21.559, 15.857], [-9.82, -23.563, 15.87], [-12.634, -24.574, 15.933], [-6.47, -12.95, 18.038], [-9.082, -13.824, 18.017], [-7.447, -15.992, 18.045], [-5.794, -18.18, 18.021], [-11.663, -14.697, 17.973], [-10.075, -16.876, 18.005], [-8.441, -19.052, 18.048], [-6.814, -21.237, 18.037], [-12.634, -17.746, 17.978], [-11.059, -19.938, 18.014], [-9.421, -22.12, 18.023], [-12.054, -22.992, 18.026], [-6.95, -14.477, 20.251], [-9.565, -15.35, 20.251], [-7.94, -17.532, 20.251], [-6.315, -19.714, 20.251], [-12.18, -16.223, 20.251], [-10.555, -18.405, 20.251], [-8.93, -20.587, 20.251], [-7.305, -22.769, 20.251], [-13.169, -19.278, 20.251], [-11.544, -21.46, 20.251], [-9.92, -23.641, 20.251], [-12.534, -24.514, 20.251], [-6.456, -12.95, 22.474], [-9.07, -13.823, 22.474], [-7.445, -16.005, 22.474], [-5.82, -18.187, 22.474], [-11.685, -14.696, 22.474], [-10.06, -16.878, 22.474], [-8.435, -19.059, 22.474], [-6.81, -21.241, 22.474], [-12.674, -17.75, 22.474], [-11.05, -19.932, 22.474], [-9.425, -22.114, 22.474], [-12.039, -22.987, 22.474]]}, "structure_relaxed_by_DFT": {"cell_angstrom": [[-7.844, -2.618, 0.0], [1.27, -10.473, 0.0], [0.0, 0.0, 27.973]], "elements": ["N", "N", "N", "N", "N", "Ta", "Ta", "Ta", "Ta", "Ta", "N", "N", "N", "N", "N", "Ta", "Ta", "Ta", "Ta", "Ta", "N", "N", "N", "N", "N", "Ta", "Ta", "Ta", "Ta", "Ta", "N", "N", "N", "N", "N", "Ta", "Ta", "Ta", "Ta", "Ta", "N", "N", "N", "N", "N", "Ta", "Ta", "Ta", "Ta", "Ta", "N", "N", "N", "N", "N", "Ta", "Ta", "Ta", "Ta", "Ta", "N", "N", "N", "N", "N", "Ta", "Ta", "Ta", "Ta", "Ta", "Mo", "Mo", "Mo", "Mo", "Mo", "Mo", "Mo", "Mo", "Mo", "Mo", "Mo", "Mo", "Mo", "Mo", "Mo", "Mo", "Mo", "Mo", "Mo", "Mo", "Mo", "Mo", "Mo", "Mo", "Mo", "Mo", "Mo", "Mo", "Mo", "Mo", "Mo", "Mo", "Mo", "Mo", "Mo", "Mo", "Mo", "Mo", "Mo", "Mo", "Mo", "Mo", "Mo", "Mo", "Mo", "Mo", "Mo", "Mo"], "positions_angstrom": [[-2.462, -3.681, 5.5], [-1.148, -1.063, 5.5], [-6.406, -11.536, 5.5], [-5.092, -8.918, 5.5], [-3.777, -6.3, 5.5], [-6.61, -9.795, 6.269], [-5.296, -7.176, 6.269], [-3.981, -4.558, 6.269], [-2.666, -1.94, 6.269], [-0.081, -9.795, 6.269], [-7.166, -6.237, 6.782], [-5.852, -3.619, 6.782], [-3.266, -11.474, 6.782], [-1.952, -8.855, 6.782], [-0.637, -6.237, 6.782], [-1.241, -4.294, 7.394], [0.074, -1.676, 7.394], [-5.185, -12.149, 7.394], [-3.871, -9.531, 7.394], [-2.556, -6.913, 7.394], [-5.872, -8.526, 8.01], [-4.557, -5.908, 8.01], [-3.243, -3.289, 8.01], [-1.928, -0.671, 8.01], [0.657, -8.526, 8.01], [0.033, -6.573, 8.775], [-6.497, -6.573, 8.775], [-5.182, -3.955, 8.775], [-3.867, -1.337, 8.775], [-1.282, -9.192, 8.775], [-0.591, -2.982, 9.154], [-7.12, -2.982, 9.154], [-4.535, -10.837, 9.154], [-3.22, -8.218, 9.154], [-1.906, -5.6, 9.154], [-5.174, -8.874, 10.026], [-3.86, -6.257, 10.022], [-2.545, -3.641, 10.019], [-1.23, -1.02, 10.024], [-6.488, -11.492, 10.027], [-7.087, -7.914, 10.443], [-5.774, -5.29, 10.447], [-4.463, -2.675, 10.454], [-1.878, -10.537, 10.457], [-0.561, -7.92, 10.447], [-1.201, -5.954, 11.192], [0.112, -3.332, 11.195], [-6.419, -3.338, 11.216], [-3.832, -11.201, 11.229], [-2.517, -8.58, 11.209], [-4.485, -7.574, 11.727], [-3.159, -4.971, 11.709], [-1.848, -2.361, 11.711], [0.726, -10.201, 11.716], [-5.808, -10.192, 11.719], [-6.464, -8.22, 12.664], [-5.139, -5.607, 12.654], [-3.806, -3.012, 12.646], [-1.227, -10.872, 12.669], [0.068, -8.231, 12.678], [-0.501, -4.669, 12.692], [-7.043, -4.673, 12.722], [-5.731, -2.058, 12.764], [-3.139, -9.904, 12.753], [-1.812, -7.28, 12.7], [-2.221, -5.455, 13.72], [-0.955, -2.866, 13.713], [-7.544, -2.862, 13.718], [-4.961, -10.676, 13.711], [-3.553, -8.06, 13.707], [-6.997, -14.507, 15.974], [-9.614, -15.373, 15.623], [-7.877, -17.517, 16.006], [-6.303, -19.746, 15.672], [-12.134, -16.162, 15.743], [-10.676, -18.458, 15.67], [-8.857, -20.513, 15.943], [-7.345, -22.756, 15.664], [-13.147, -19.303, 15.709], [-11.673, -21.538, 15.819], [-9.839, -23.565, 15.832], [-12.652, -24.585, 15.905], [-6.471, -12.941, 18.017], [-9.099, -13.819, 18.001], [-7.46, -15.99, 18.031], [-5.81, -18.189, 18.016], [-11.678, -14.706, 17.963], [-10.08, -16.885, 17.982], [-8.454, -19.059, 18.031], [-6.826, -21.239, 18.021], [-12.657, -17.748, 17.974], [-11.065, -19.939, 17.995], [-9.434, -22.128, 18.0], [-12.057, -22.989, 18.007], [-6.961, -14.479, 20.204], [-9.576, -15.352, 20.204], [-7.951, -17.534, 20.204], [-6.326, -19.716, 20.204], [-12.19, -16.225, 20.204], [-10.565, -18.407, 20.204], [-8.94, -20.588, 20.204], [-7.316, -22.77, 20.204], [-13.18, -19.279, 20.204], [-11.555, -21.461, 20.204], [-9.93, -23.643, 20.204], [-12.545, -24.516, 20.204], [-6.466, -12.952, 22.427], [-9.081, -13.825, 22.427], [-7.456, -16.006, 22.427], [-5.831, -18.188, 22.427], [-11.695, -14.697, 22.427], [-10.07, -16.879, 22.427], [-8.446, -19.061, 22.427], [-6.821, -21.243, 22.427], [-12.685, -17.752, 22.427], [-11.06, -19.934, 22.427], [-9.435, -22.116, 22.427], [-12.05, -22.989, 22.427]]}, "run_times": ["search of a film's placings with PET-MAD (118 atoms): 90 s on 16 vCPUs (AMD EPYC).", "r²SCAN+rVV10 relaxation of a slab, 5 runs (48 to 118 atoms): 26 to 471 s each on 16 vCPUs (AMD EPYC)."]}